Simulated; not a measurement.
{"formula": "CuSc2SeS3", "space_group": "R-3m", "property": "orbital make-up of the electronic states", "method": {"name": "r²SCAN, with Löwdin's projections of the states", "program": "our DFT code", "known_error": "In our tests on 61 crystals, our DFT code and VASP agreed within 0.05 eV on a centre and 1 point on a share nine times in ten, but another choice of orbitals often changes a share by 10 to 60% of itself, and typically moves a centre by 0.1 eV, or by 0.3 for an early metal's d and 0.7 for a metal's p."}, "notes": ["Our DFT code projects the states on free atoms' orbitals, made orthogonal by Löwdin's method, and our own script averages over energy, so counts and shares are approximate.", "A shell's centre is the mean energy of the middle 80% of its filled states, over all its element's atoms, and its marks are the means around their 10% and 90% points. Its count includes its share of the bonds, so a formally empty shell has one too.", "Energies are from the Fermi level, and states are counted down to −12 eV, or −17 for Sc 3d, Se 4p and S 3p. A shell may have gaps between its marks, so its centre is a mean and needn't be a level. Weight in a distant band can pull a mark far out, and the centre too.", "Densities of states are of both spins, and are converged to about 5%, except beside narrow peaks and in dips. Those at the Fermi level are averaged over about 0.1 eV, so beside a steep edge they take in its tail.", "The rest of the states lies in shells that aren't named, such as most elements' outer s, or in no orbital, as between the atoms. Most metals' empty p shells aren't projected on, so their neighbours' counts and shares take in part of that weight.", "The d shell of Sc is wide enough to take in part of the neighbours' states, so its weight in the filled states and at the Fermi level can be too high.", "These states are calculated without spin–orbit coupling, which would split Se 4p."], "values": {"filled_shells": {"Cu 3d": {"electrons_per_atom": 9.6, "centre_eV": -1.77, "lower_mark_eV": -3.2, "upper_mark_eV": -0.4}, "Sc 3d": {"electrons_per_atom": 1.6, "centre_eV": null, "lower_mark_eV": null, "upper_mark_eV": -0.6}, "Se 4p": {"electrons_per_atom": 4.7, "centre_eV": -2.08, "lower_mark_eV": -3.9, "upper_mark_eV": -0.4}, "S 3p": {"electrons_per_atom": 4.8, "centre_eV": -2.42, "lower_mark_eV": -4.1, "upper_mark_eV": -0.6}}, "states_at_the_fermi_level_per_eV_per_atom": 0.43, "mean_states_per_eV_per_atom_in_ranges_from_the_fermi_level": {"−1.5 to 0 eV": 1.08, "−0.3 to 0 eV": 0.62, "0 to 0.3 eV": 0.34, "0 to 1.5 eV": 0.096}, "shares_at_the_fermi_level_percent": {"S 3p": 39, "Cu 3d": 26, "Se 4p": 24, "Sc 3d": 7, "the rest": 3}, "states_at_the_fermi_level_per_eV_per_atom_of_its_element": {"Cu 3d": 0.79, "Sc 3d": 0.11, "Se 4p": 0.7, "S 3p": 0.39}}, "structure": {"cell": {"a": 7.403, "c": 18.293}, "sites": [["Cu", "6c", 0, 0, 0.3865], ["Sc", "3a", 0, 0, 0], ["Sc", "9d", 0.5, 0, 0.5], ["Se", "6c", 0, 0, 0.2541], ["S", "18h", 0.1607, 0.8393, 0.0856]], "relaxed_in": "r²SCAN", "starting_structure": "a calculated one from the Alexandria database"}, "ground_state": {"method": "r²SCAN", "program": "our DFT code", "energy_above_hull_meV_per_atom": 86, "magnetic_order": "none"}, "notes_on_the_results": {"notes": ["Part of Sc 3d lies far down, among the s bands, which pull its lower mark down to −9.0 eV, and can pull its centre too, which comes out at −2.51 eV, so neither is given as a value.", "Within 1.5 eV of the Fermi level the density of states, per eV and atom and averaged over about 0.1 eV, is highest (1.47) at −1.35 eV. It stays above half of that from −2.18 to −1.18 eV, which reaches beyond those 1.5 eV. Unaveraged, it is under 0.002, as in a gap or a very light band, from about +0.67 to +1.42 eV."]}, "run_times": {"this_property": ["Our DFT code, r²SCAN single point with density of states (14 atoms, 6×6×6 k-mesh, 11×11×11 k-mesh for the density of states): 18 s on 16 vCPUs (AMD EPYC)."]}}